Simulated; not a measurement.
{"formula": "Sr2CeRhO6", "space_group": "P2_1/c", "property": "relaxed structure and formation energy", "method": {"name": "r²SCAN", "program": "dft", "known_error": "On oxides and halides in our tests, it missed measured formation enthalpies by 0.07 eV per atom and volumes by 1% on average. Its competing phases and elements may have used any of our builds. Put on one zero, their energies agreed within 0.13 meV per atom in nine of ten, but about one magnetic run in fifty ended in another state."}, "notes": ["A learned potential took the relaxation's first steps, and DFT finished it. No distortion of lower symmetry was looked for, except any that an order of spins or orbitals brings, so the crystal may be unstable against one.", "The hull is built from a list of measured and predicted phases of these elements, in the same method. Most of those were relaxed by a learned potential and then loosely by DFT, which in a few left the potential's cell as it was.", "In our tests the cohesive energies of 22 transition metals missed by 0.4 eV per atom on average, and a compound carries its elements' errors in proportion.", "A label such as O1 counts that element's sites, in the structure's order.", "The formation energy is relative to fcc Sr (ferromagnetic in r²SCAN, unlike the real metal; the moments lower that metal by about 8 meV per Sr atom), fcc Ce, fcc Rh and O₂ molecules.", "Our list of phases has no other structure of this formula, so none was compared.", "r²SCAN leaves the 4f electron of trivalent Ce at the Fermi level, which can make an insulator a metal. A partly filled 4f shell has several states in r²SCAN, and a calculation can end in one that is up to 0.1 eV per atom above the lowest.", "The calculation leaves out spin–orbit coupling, which is strong on Rh, and can change or remove the moments, and with them the order and any gap.", "r²SCAN can choose the wrong magnetic order, or give one to a crystal that really has none."], "caution": "Some of these results are doubtful; see the notes after them.", "structure": {"cell": {"a": 5.834, "b": 5.85, "c": 10.016, "beta": 125.11}, "sites": [["Sr", "4e", 0.2625, 0.0343, 0.7518], ["Ce", "2a", 0, 0, 0], ["Rh", "2d", 0.5, 0, 0.5], ["O", "4e", 0.1896, 0.0168, 0.2661], ["O", "4e", 0.2693, 0.7095, 0.0413], ["O", "4e", 0.3409, 0.2314, 0.0415]], "relaxed_in": "r²SCAN", "before_relaxation": {"source": "a calculated one from the Alexandria database", "space_group": "P2_1/c", "cell": {"a": 5.857, "b": 5.911, "c": 10.115, "beta": 124.86}, "sites": [["Sr", "4e", 0.2609, 0.0374, 0.7514], ["Ce", "2a", 0, 0, 0], ["Rh", "2d", 0.5, 0, 0.5], ["O", "4e", 0.1877, 0.0185, 0.2627], ["O", "4e", 0.2662, 0.7029, 0.0399], ["O", "4e", 0.3406, 0.2249, 0.04]]}}, "values": {"formation_energy_eV_per_atom": -2.642, "energy_above_hull_meV_per_atom": 25, "cohesive_energy_eV_per_atom": 5.65, "band_gap_eV": 0.08, "gap_is_direct": false, "least_direct_gap_eV": 0.1, "density_g_per_cm3": 6.11, "volume_Å3_per_atom": 13.98, "magnetic_order": "ferromagnetic", "kind_of_order_is_decided_in_this_method": true, "net_moment_μB_per_formula_unit": 1.0, "dimensions_of_bonding": 3, "is_polar": false, "nearest_neighbours_Å": {"Rh–O": 1.97, "Ce–O": 2.19, "Sr–O": 2.56}, "neighbours": {"Sr": "10 O at 2.56 to 3.32 Å [2 more O at 3.45 to 3.50 Å]", "Ce": "6 O (2 at 2.19, 2 at 2.22 and 2 at 2.24 Å) [CeO₆ octahedron]", "Rh": "6 O (2 at 1.97, 2 at 1.99 and 2 at 2.03 Å) [RhO₆ octahedron]", "O1": "1 Rh at 1.97 Å, 1 Ce at 2.22 Å and 4 Sr (2 at 2.56 to 2.68 and 2 at 3.27 to 3.32 Å)", "O2": "1 Rh at 2.03 Å, 1 Ce at 2.19 Å and 3 Sr (1 at 2.56, 1 at 2.74 and 1 at 2.97 Å)", "O3": "1 Rh at 1.99 Å, 1 Ce at 2.24 Å and 3 Sr (1 at 2.56, 1 at 2.76 and 1 at 2.90 Å)"}, "shortest_distances_of_other_pairs_Å": {"Sr–Rh": 3.4, "Sr–Ce": 3.42}, "lowest_mixture_of_other_formulas": [{"formula": "Sr2RhO4", "space_group": "I4_1/acd", "share_of_atoms": 0.7, "formation_energy_eV_per_atom": -2.217, "structure_is_from": "the Materials Project"}, {"formula": "CeO2", "space_group": "Fm-3m", "share_of_atoms": 0.3, "formation_energy_eV_per_atom": -3.718, "structure_is_from": "the Materials Project"}], "energy_above_that_mixture_meV_per_atom": 25}, "notes_on_the_results": {"notes": ["Through its 10 O, Sr shares faces with 2 Sr, 2 Ce and 2 Rh, edges with 4 Sr, 2 Ce and 2 Rh, and corners with 8 Sr. Through its 6 O, Ce shares faces with 4 Sr, edges with 4 Sr, and corners with 6 Rh. Through its 6 O, Rh shares faces with 4 Sr, edges with 4 Sr, and corners with 6 Ce.", "The band gap is indirect, from the zone-boundary point k = (0.5, 0.5, −0.5) to a point near k = (0.5, 0.42, 0). Both edges of the gap belong to the minority spin. The least direct gap within one spin lies at a point near k = (0.5, 0.45, 0). Here k is in the reciprocal axes of the conventional cell.", "Without a U, the gap in r²SCAN of a compound with moments on an open d shell can be several times too narrow."]}, "run_times": {"relaxation_and_ground_state": ["The learned potential PET-MAD, first guess at the structure, which DFT may not use (20 atoms): 13 s on 4 vCPUs (AMD EPYC).", "r²SCAN single point, 2 runs (20 atoms): 33 s (96 k-points, light settings) and 45 s (36 k-points, spin-polarised) on 4 vCPUs (Intel Xeon).", "r²SCAN single point, 16 runs: from 11 s (20 atoms, 336 k-points) to 2.8 min (40 atoms, 168 k-points, spin-polarised) on 16 vCPUs, summing to 15 min.", "r²SCAN relaxation, 2 runs (20 atoms, 150 k-points): 21 s (6 steps) and 2.0 min (spin-polarised, 11 steps) on 16 vCPUs (Intel Xeon).", "r²SCAN single point with band energies, 3 runs (20 atoms, 336 k-points, spin-polarised): from 49 s (bands at 8 k-points) to 2.3 min (bands at 243 k-points) on 16 vCPUs (Intel Xeon), summing to 4.1 min.", "Together these used 5.8 vCPU-hours."]}}